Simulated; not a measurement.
{"film": "Ni", "face": "Ni(111)", "precursor": "Ni(CO)4", "co_reactants": ["CH3OH"], "about": "A calculated cycle of thermal atomic layer deposition (ALD), in growth on one face of the film itself, so it says nothing of nucleation on another material. Its values are calculated, and use a measurement only where they say so. The precursor and the process may never have been tried, and volatility wasn't calculated. * marks an adsorbed species, (g) a gas and (s) a solid. Formulas show which atoms are joined, and no multiple bonds.", "caveat": "In rev-vdW-DF2's tests of this slab with Cl, CO and an adatom, a finer k-mesh than the energies' moved an energy of adsorption by up to 0.01 eV (0.8%), a wider cell (where the site was the same) by 0.007 eV (0.4%), and more held layers by 0.01 eV (0.6%), where the percentages are of those energies' mean size. r²SCAN+rVV10 makes the clean slab a stronger magnet than rev-vdW-DF2 does (0.81 μB an atom against 0.65), and can stand apart on it: counted from CH₄ and H₂, it puts a C atom 0.48 eV higher, against at most 0.13 on the pure metals without spin.", "series": ["Thermal ALD on Ni(111) with CH3OH, in which the metal's precursor changes", "Thermal ALD on Ni(111) from Ni(CO)4, in which the co-reactant changes", "Thermal ALD from Ni(CO)4 and CH3OH, in which the film or its face changes"], "conditions": "Ni(CO)4 at 10 Pa for 2 s, then CH3OH at 100 Pa for 10 s, each followed by 5 s in vacuum.", "method": {"slab": "The slab was cut from the crystal at rev-vdW-DF2's lattice (a = 3.497 Å), and is 6.1 Å thick, with its lowest 50% of atoms held. It's a magnet in rev-vdW-DF2, with up to 0.7 μB on an atom, and the learned potentials that proposed its structures take no spin.", "dft": "Plane-wave PAW DFT in our DFT code. Each adsorbed fragment and each step was calculated alone on a slab about 11 to 14 Å wide. Learned potentials proposed poses and paths, and rev-vdW-DF2 gave the structures and the adsorbates' harmonic vibrations. r²SCAN+rVV10, optB88-vdW and RPBE are single points on those. optB88-vdW is close kin to rev-vdW-DF2, so their agreement shows little. RPBE has no dispersion, and can leave a molecule unbound on those structures, which acts as a false barrier to its landing, so its kinetics means little for bulky precursors.", "network": "The steps were listed by rule: the loss of each ligand, the scissions of small fragments, chosen transfers of H and of ligands, and the ways to volatile products. A step outside that list may be faster. A metal complex or silane that any of our cycles doses is taken only in the pose in which it lands, even where a step makes it on the face. Some have a form that is lower by 0.2 to about 2 eV, so such a step can be far too slow. No step here joins C* to C2*, which can matter. ", "rates": "Harmonic transition-state theory, on the adsorbates' own modes less a saddle's lowest, with those under 50 cm⁻¹ raised to that, and ideal gases with their full entropy. There's no tunnelling, and equivalent paths count once. Diffusion and a molecule's landing in its adsorbed state are assumed to have no barrier. An atom joins or leaves a solid, with no barrier, as a bare adatom. On a flat face a lone one usually lies well above the solid, so the last ligand may leave more easily at a real step or island. A metal atom can also do so with one of the face's O, as at a kink, and in a further run with one halogen. Either can give etching, which may or may not be real. Where DFT's layers of a compound film's own elements, or of Al or Zn, gather into islands, atoms also pass straight between those and the solids, which can speed etching as well as growth, though a step's values are a lone adatom's. Other atoms first have to leave theirs.", "simulation": "Our own mean-field rate equations, with 15 sites a nm² and nothing fitted to measurements, ran from the clean face for up to 100 cycles. Residues can go on building up for thousands, so even a growth that isn't marked as still changing may later fall, or stop. By-products never return, one with a metal, Si or B but no C or H leaves no faster than its vapour pressure in that functional allows (where it isn't also a reactant, and the calculated solids and 100 Pa of O2 can make it up; RPBE's is often many powers of ten above the others', and can give false etching), and the face keeps its structure. In a cycle, residues stay on top and block the face, and a solid that their chemical potentials favour is only noted. The precursor was also run by itself, on the steps that all its cycles on this face share, and once more with its metal's carbides, nitrides, oxides and phosphides free to grow and one atomic layer of the film within reach. Any carbon of its own can also become graphite, with no barrier, in a third such run, and in no other. In those three its own O, and its N except on a nitride, are crowded as its other fragments are. No other solid has a surface of its own, so the model can miss the growth of an oxide that ends a real window. The cycles ended sooner only where they repeated exactly, or were very slow to integrate. Any others are marked as still changing if their deposit varied by over 5% plus 0.005 atoms a nm² in the last 30, unless they swing. A swing's mean can depend on the time steps. Bare foreign adatoms that are under 1e-20 a site name no solid, unless the face also holds islands of them, or bare carbon chains.", "crowding": "A fragment's binding weakens as in DFT's layers of it, or of one with the same two or more atoms other than H, and steeply beyond the densest, which a small cell can make too sharp for a large ligand. Any other, and NH3, is raised by the layer's spreading pressure times its van der Waals footprint, and if it's volatile by at most its binding. Any attraction in DFT's layers is left out, unless single atoms gather into islands. A gas with a calculated vapour pressure counts as volatile above 1e-4 Pa, a sharp switch that can itself start or stop the growth. Only this cycle's own layers lend their curves, so another cycle on this face may crowd the same fragment differently. A molecule that may lie on top of the layer takes almost no room, so one that evaporates slowly can pile up past a layer. A metal complex's saddle is raised as its reactants are, and any other by the mean of its two sides. There are no hydrogen bonds between unlike species, so NH3 and H2O are hindered too much. In 5678 of our rev-vdW-DF2 calculations of a fragment or a saddle in a layer of another, made after this rule was chosen, the mean rise was 0.52 eV, and 0.80 eV by this rule, whose mean error was 0.50 eV (77% of the rises' mean size). 40% of those layers were of O, CO, Cl or F, and 75% on pure metals. A full layer can jam, since a step's products need their whole size in it, which can give a false lack of growth. Growth can be very sensitive to those sizes: making one residue 7% smaller cut one cycle's a hundredfold, and giving fragments that differ only in H their own sizes, in place of one, moved some onsets by over 200 K, in several functionals alike. The model also assumes that H crowds only H, that bare metal atoms crowd only each other, that a co-reactant's own O, N, halogen, Si, B, Al or Zn species crowd only each other (but for O beside a halide or oxide precursor), and that all the rest crowd each other. In DFT's layers those groups do crowd each other. The assumption stands in for a real layer's defects and for reactions on top of it, so the groups' amounts can add up to more than a real face holds. One further run has a single group."}, "checks_against_measurements": ["This model missed our pass mark against published processes (70% of each outcome right, and temperatures within 50 K, better than guessing their median and 75% in order). So did an earlier version, whose cases guided its changes. It ran at its own doses, on flat faces, and is fitted to no case, but wasn't built blind to any. Growth counted, self-limited or not, at any temperature that the paper tried, unless one foreign solid stayed favoured. The figures are rev-vdW-DF2's. Its new cases are too few for a pass. Of 6 processes that grew the metal, it grew it in 3, but all of those are just old cases with one more dose. In 6 that grew an oxide or a nitride, it grew no metal, but nothing else either. For 7 precursors, its temperatures of decomposition were a mean 219 K from the published ones (42% of the absolute temperature; +162 K with its sign), or 120 K (23%; +40 K) if their carbon can become graphite, against 85 K for guessing their median. Many of the published ones are only upper bounds, and one is disputed. On the old cases, which are no test of the changes, it grew the metal in 19 of the 24 that did (RPBE in 4, and rev-vdW-DF2 in 2 if every adsorbate crowds every other), and wrongly in 3 of the 11 that didn't. It was off by 78 K (16%; +58 K) in 18 lowest reported temperatures of growth, against 47 K for guessing, and by 267 K (50%; +255 K) in 8 of decomposition, or 126 K (24%; +37 K) with graphite, against 86 K. Temperatures outside 50 to 650 °C count as those ends, and without graphite 9 of the 15 precursors didn't decompose below 650 °C. Most of the processes that grew the metal burn the ligands of Ru, Rh or Ir, and none confirms the model's growth from a chloride, or of a silicide or an aluminide.", "The model also missed our pass mark on published processes for Co, Cu, Ni, Pt, W and four nitrides, with no silicide or aluminide among them. They were listed beforehand, but the model was then changed after runs on closely related cycles, and a few weren't calculated. In rev-vdW-DF2 it grew the metal in 13 of 15 that did (7 if every adsorbate crowds every other, and 4 in RPBE), though two of those were only a Cu precursor's own decomposition. The count stayed at 13 until more of nitrogen's steps were added, which made it 14, but that came after these results had been seen, so the gain is no test. It grew the metal in just 2 of 12 more that had been set aside as poorer tests. It grew a conducting nitride in 2 of 10 that did, and only from 450 °C. Of 28 that gave an oxide, another nitride or nothing, it wrongly grew the conductor in 11 (4 with that crowding), and nothing in 14. With O₂ or O₃ as the only co-reactant, all 12 processes of Co, Cu, Ni and W really gave oxides, but it gave the metal in 7. It was off by a mean 122 K (23% of the absolute temperature; +89 K with its sign) in 11 lowest reported temperatures of growth, most of all on the nitrides, against 79 K for guessing their median. In 11 temperatures of decomposition, many only bounds and none on Cu or Ni, it was off by 264 K (51%; +264 K), or 135 K (26%; +84 K) with graphite, against 66 K. Those figures count as 650 °C the 2 that didn't grow below that, and the 7 that didn't decompose (1 with graphite).", "Against the tabulated enthalpies of 26 whole reactions of 12 precursors (halides, carbonyls and RuO₄), for each molecule of precursor, the mean absolute error was 1.57 eV (47% of the mean size) in rev-vdW-DF2, 1.59 (47%) in r²SCAN+rVV10, 1.94 (57%) in optB88-vdW and 1.76 (52%) in RPBE. Every one was too far uphill in every method, so the methods' spread doesn't show this error. VASP repeated three of them in all but RPBE, and was a further 0.05 to 0.36 eV uphill (2% to 13% of the error). In rev-vdW-DF2, 93 differences between them of over 0.3 eV (5.1 on average) were 15% off, and 95% had the right sign. So rev-vdW-DF2 missed our pass mark (0.5 eV and 15%). For 3 that burn two precursors' ligands, the mean absolute error was 5.53 eV (8.9% of the mean size) in rev-vdW-DF2, 4.46 (7.1%) in r²SCAN+rVV10, 5.67 (9.1%) in optB88-vdW and 4.88 (7.8%) in RPBE. So rev-vdW-DF2 missed our pass mark (the same).", "Against 15 barriers of small molecules on Ru, Rh, Ir and NiAl, derived from measurements (three are those of functionals that match molecular beams, one of them RPBE), the mean absolute error was 0.41 eV (46% of the mean size) in rev-vdW-DF2, 0.50 (55%) in r²SCAN+rVV10, 0.35 (39%) in optB88-vdW and 0.16 (18%) in RPBE. On average rev-vdW-DF2 put the 7 from the gas 0.56 eV (77%) too low, the 5 splittings on the surface 0.29 eV (31%) too low and the 3 recombinations 0.28 eV (22%) too high. In rev-vdW-DF2, 29 differences between them of over 0.2 eV (0.87 on average) were 58% off, and 86% had the right sign. So rev-vdW-DF2 missed our pass mark (0.2 eV and 25%, with differences under 50% off and 85% right in sign). RPBE met it. Trends between faces are barely tested. No measured case had a halogen, a precursor or a large ligand, or was on Mo or a silicide.", "Against 9 binding energies of H, O and small molecules on Ru, Rh and Ir, derived from measurements, the mean absolute error was 0.33 eV (29% of the mean size) in rev-vdW-DF2, 0.49 (43%) in r²SCAN+rVV10, 0.33 (29%) in optB88-vdW and 0.29 (25%) in RPBE. In rev-vdW-DF2, all of them were too strong. RPBE's error is mostly that of NH₃ and two alkanes, which it binds too weakly or not at all. In rev-vdW-DF2, 7 differences between them of over 0.2 eV (0.61 on average) were 25% off, and 100% had the right sign. So rev-vdW-DF2 missed our pass mark (0.2 eV and 25%, with differences under 50% off and 85% right in sign). Trends between faces are barely tested. No measured case had a halogen, a precursor or a large ligand, or was on Mo or a compound."], "this_network": {"fragments": 37, "steps": {"with a saddle": 56, "with no saddle on their lowest proposed path": 2}, "layers": 10}, "how_steps_are_given": "Each functional's list is the reaction energy and the barrier (electronic, in eV), and log10 of the rate constant per second at 200, 300 and 400 °C. All are for the bare face, and count from reactants that lie apart, so crowding changes them. A rate is the constant times each reactant's coverage, and a landing's is for one site at its dose's pressure. The bonds and the prefactor are rev-vdW-DF2's, and the prefactor goes with the electronic barrier at 300 °C. The lists of fastest steps rank only scissions, chosen transfers and desorption, and not additions or most other reverse steps, which may be faster.", "cycle": {"simulation": "rev-vdW-DF2's at 75 °C", "outcome": "unlimited growth, with solid C favoured", "its last cycle's balance for each Ni atom, to two figures, without traces but with side reactions, which an endless supply of gas can make huge": "Ni(CO)4(g) → Ni(s) + 4 CO(g)", "route": "One closed route along that cycle's net flows, for one unit of Ni. Others run beside it, so its net reaction needn't be the balance. On balance this route takes up no CH3OH.", "net": {"reaction": "Ni(CO)4(g) → Ni(s) + 4 CO(g)", "electronic energy, and free energy at 200, 300 and 400 °C with each gas at 1 bar, in eV": {"rev-vdW-DF2": [2.85, 0.69, 0.28, -0.12], "r²SCAN+rVV10": [2.96, 0.81, 0.4, 0.0], "optB88-vdW": [2.76, 0.6, 0.19, -0.21], "RPBE": [2.65, 0.5, 0.09, -0.31]}, "agreement": "The functionals agree on the sign at 300 °C, where they differ by up to 0.31 eV, or 129% of its mean size.", "by_other_methods": {"about": "Enthalpy at 298 K, partly from measurement. The gases and the solid's free atoms are in each method, in Gaussians, with rev-vdW-DF2's vibrations. The atoms condense by their elements' measured enthalpies of sublimation (CRC Handbook, 2000), and a compound forms from its elements in rev-vdW-DF2. It has no spin–orbit coupling, whose lowering of a heavy atom would put deposition further downhill. No rate or simulation uses it. Against the tabulated enthalpies of 12 reductions of gaseous halides and oxides by H₂, the mean absolute error was 0.46 eV (20% of the mean size) in ωB97M-V, 0.55 (23%) in ωB97M(2) and 0.35 (15%) in CCSD(T). So ωB97M-V missed our pass mark (0.5 eV and 15%). On the 26 reactions by which the slabs' methods were checked, the mean absolute error was 0.72 eV (21% of the mean size) in ωB97M-V, 0.85 (25%) in ωB97M(2) and 0.32 (9.4%) in CCSD(T). On the 3 that burn ligands, the mean absolute error was 1.68 eV (2.7% of the mean size) in ωB97M-V, 1.68 (2.7%) in ωB97M(2) and 0.32 (2.1%) in CCSD(T) (on the 1 that gave a value). No scored case had Rh or Ir. The double hybrid ωB97M(2) can break down on Ni and Co complexes: it gives 4.0 eV for Ni(CO)4 → Ni + 4 CO, over twice CCSD(T)'s 1.9. No scored case had Co.", "enthalpy_at_25_°C_eV": {"CCSD(T)": 1.86, "ωB97M-V": 0.74, "ωB97M(2)": 4.01}}}, "doses": [{"dose": "Ni(CO)4", "sum": "Ni(CO)4(g) → Ni(s) + 4 CO(g)", "steps": [{"step": "Ni(CO)4(g) → Ni(CO)4*", "rev-vdW-DF2": [-2.75, 0.0, 3.8, 3.7, 3.7], "r²SCAN+rVV10": [-3.07, 0.0, 3.8, 3.7, 3.7], "optB88-vdW": [-2.69, 0.0, 3.8, 3.7, 3.7], "RPBE": [-1.13, 0.0, 3.8, 3.7, 3.7]}, {"step": "Ni(CO)4* → Ni(CO)3* + CO*", "note": "Its lowest proposed path had no saddle. Any further barrier is the height of a pose on that path over the lowest one.", "rev-vdW-DF2": [-1.15, 0.0, 13.0, 13.1, 13.1], "r²SCAN+rVV10": [-1.12, 0.0, 13.0, 13.1, 13.1], "optB88-vdW": [-1.01, 0.0, 13.0, 12.9, 12.7], "RPBE": [-0.65, 0.03, 11.1, 11.1, 11.1], "log10_prefactor": 13.1}, {"step": "Ni(CO)3* → Ni(CO)2* + CO*", "note": "Its lowest proposed path had no saddle. Any further barrier is the height of a pose on that path over the lowest one.", "rev-vdW-DF2": [-0.18, 0.0, 13.0, 13.1, 13.1], "r²SCAN+rVV10": [0.09, 0.09, 11.8, 12.0, 12.2], "optB88-vdW": [-0.14, 0.0, 13.0, 13.1, 13.1], "RPBE": [-0.3, 0.0, 13.0, 13.1, 13.1], "log10_prefactor": 13.1}, {"step": "Ni(CO)2* → Ni(CO)* + CO*", "rev-vdW-DF2": [0.11, 0.24, 9.8, 10.3, 10.6], "r²SCAN+rVV10": [0.1, 0.2, 10.2, 10.6, 10.9], "optB88-vdW": [0.04, 0.17, 10.5, 10.8, 11.1], "RPBE": [0.01, 0.18, 10.4, 10.8, 11.0], "bonds_at_the_saddle": "Ni–O 3.23 Å", "log10_prefactor": 12.4}, {"step": "Ni(CO)* → Ni* + CO*", "rev-vdW-DF2": [-0.03, 0.09, 11.7, 11.9, 12.0], "r²SCAN+rVV10": [0.11, 0.16, 11.0, 11.3, 11.5], "optB88-vdW": [-0.06, 0.06, 12.0, 12.1, 12.2], "RPBE": [-0.14, 0.01, 12.6, 12.6, 12.6], "bonds_at_the_saddle": "Ni–C 2.98 Å", "log10_prefactor": 12.7}, {"step": "CO* → CO(g)", "times": "4", "rev-vdW-DF2": [2.01, 2.01, -4.7, -1.1, 1.4], "r²SCAN+rVV10": [2.03, 2.03, -4.9, -1.3, 1.2], "optB88-vdW": [1.93, 1.93, -3.9, -0.4, 2.0], "RPBE": [1.48, 1.48, 1.0, 3.6, 5.4], "log10_prefactor": 16.5}, {"step": "Ni* → Ni(s)", "reaction_energy_eV": {"rev-vdW-DF2": -1.17, "r²SCAN+rVV10": -1.26, "optB88-vdW": -1.11, "RPBE": -1.05}}]}]}, "competing_reactions": {"fastest_steps_of_each_reactant_and_ligand": {"Ni(CO)4*": [{"step": "Ni(CO)4* → Ni(CO)3* + CO*", "values": "as above"}, {"step": "Ni(CO)4* → Ni(CO)4(g)", "rev-vdW-DF2": [2.75, 2.75, -11.8, -6.8, -3.3], "r²SCAN+rVV10": [3.07, 3.07, -15.1, -9.6, -5.7], "optB88-vdW": [2.69, 2.69, -11.1, -6.2, -2.8], "RPBE": [1.13, 1.13, 5.5, 7.5, 8.9], "log10_prefactor": 17.4}], "CH3OH*": [{"step": "CH3OH* → CH3OH(g)", "rev-vdW-DF2": [0.58, 0.58, 10.4, 11.3, 11.9], "r²SCAN+rVV10": [0.75, 0.75, 8.6, 9.8, 10.6], "optB88-vdW": [0.63, 0.63, 9.8, 10.8, 11.5], "RPBE": [0.0, 0.0, 13.0, 13.1, 13.1], "log10_prefactor": 16.4}, {"step": "CH3OH* → CH2OH* + H*", "rev-vdW-DF2": [0.05, 0.81, 5.7, 6.9, 7.7], "r²SCAN+rVV10": [0.02, 0.98, 3.8, 5.4, 6.5], "optB88-vdW": [0.19, 0.91, 4.6, 6.0, 7.0], "RPBE": [0.42, 0.93, 4.5, 5.9, 6.9], "bonds_at_the_saddle": "C–H 1.56 Å", "log10_prefactor": 14.0}, {"step": "CH3OH* → CH3O* + H*", "rev-vdW-DF2": [-0.59, 0.9, 5.5, 6.9, 7.8], "r²SCAN+rVV10": [-0.82, 0.88, 5.8, 7.1, 8.0], "optB88-vdW": [-0.56, 0.95, 5.0, 6.4, 7.4], "RPBE": [-0.31, 1.06, 3.8, 5.4, 6.6], "bonds_at_the_saddle": "O–H 1.31 Å", "log10_prefactor": 14.8}], "CO*": [{"step": "CO* → CO(g)", "values": "as above"}, {"step": "CO* → C* + O*", "rev-vdW-DF2": [1.17, 2.83, -17.4, -12.2, -8.6], "r²SCAN+rVV10": [1.05, 2.79, -17.0, -11.9, -8.3], "optB88-vdW": [1.19, 2.84, -17.6, -12.3, -8.7], "RPBE": [1.51, 3.11, -20.4, -14.7, -10.7], "bonds_at_the_saddle": "C–O 1.83 Å", "log10_prefactor": 12.7}]}, "the_precursor_alone": {"about": "One dose and purge of the precursor on the clean face at 400 °C, in rev-vdW-DF2's simulation.", "gases_given_off_less_taken_up_per_nm2": {"CO(g)": 620000, "Ni(CO)4(g)": -160000}, "left_on_each_nm2": {}, "one_of_its_routes": "Ni(CO)4(g) → Ni(s) + 4 CO(g)", "steps": [{"step": "Ni(CO)4(g) → Ni(CO)4*", "values": "as above"}, {"step": "Ni(CO)4* → Ni(CO)3* + CO*", "values": "as above"}, {"step": "Ni(CO)3* → Ni(CO)2* + CO*", "values": "as above"}, {"step": "Ni(CO)2* → Ni(CO)* + CO*", "values": "as above"}, {"step": "Ni(CO)* → Ni* + CO*", "values": "as above"}, {"step": "CO* → CO(g)", "times": "4", "values": "as above"}, {"step": "Ni* → Ni(s)", "values": "as above"}]}, "by_thermodynamics": {"about": "Each reactant's most favourable overall reaction by itself or with the film, whatever its rate, among the calculated solids and this network's gases, by rev-vdW-DF2's free energy at 300 °C.", "Ni(CO)4": {"reaction": "Ni(CO)4(g) → Ni(s) + 2 C(s) + 2 CO2(g)", "electronic energy, and free energy at 200, 300 and 400 °C with each gas at 1 bar, in eV": {"rev-vdW-DF2": [-2.22, -2.36, -2.4, -2.44], "r²SCAN+rVV10": [-2.35, -2.49, -2.53, -2.57], "optB88-vdW": [-2.1, -2.24, -2.28, -2.31], "RPBE": [-1.62, -1.76, -1.8, -1.84]}, "agreement": "The functionals agree on the sign at 300 °C, where they differ by up to 0.73 eV, or 32% of its mean size."}, "CH3OH": {"reaction": "CH3OH(g) → 1/4 CO2(g) + 3/4 CH4(g) + 1/2 H2O(g)", "electronic energy, and free energy at 200, 300 and 400 °C with each gas at 1 bar, in eV": {"rev-vdW-DF2": [-0.68, -0.99, -1.04, -1.09], "r²SCAN+rVV10": [-0.7, -1.01, -1.06, -1.11], "optB88-vdW": [-0.68, -0.99, -1.04, -1.1], "RPBE": [-0.78, -1.09, -1.15, -1.2]}, "agreement": "The functionals agree on the sign at 300 °C, where they differ by up to 0.11 eV, or 10% of its mean size."}}, "decomposition_in_the_gas": {"method": "Single points in Gaussian bases in our DFT code, on PBE0-D3(BJ) structures, for the single steps that a search with the learned potential OrbMol-v2 found likeliest. Saddles have transition-state theory's rates, and bonds that break without one a ceiling, from rejoining at every collision. The rates are for 10 Pa of the vapour in 100 Pa of N2, and are forward ones alone, so less is lost where the products rejoin. Surfaces, chains and routes of several steps aren't counted, and can be far faster. Against 5 measured rates of silanes' and aluminium alkyls' eliminations at high pressure, the rates were off by a mean factor of 18.1 in ωB97M-V, 19.8 in PBE0-D3(BJ) and 86.0 in r²SCAN-D4. As free-energy barriers, in ωB97M-V, 8 differences between them of over 0.2 eV (0.68 on average) were 29% off, and 100% had the right sign. So ωB97M-V missed our pass mark (tenfold, with differences under 50% off and 85% right in sign). No transition metal's rate was checked, nor the slowing at low pressure. These rates aren't in the simulation.", "Ni(CO)4": {"fastest_at_400_°C": "Ni(CO)4 → Ni(CO)3 + CO", "doubts": ["Some of these results are doubtful; see the notes after them."], "log10 of a ceiling on the calculated channels' forward rate per second at 200, 300 and 400 °C": {"ωB97M-V": [4.4, 5.4, 6.0], "PBE0-D3(BJ)": [3.4, 4.7, 5.5], "r²SCAN-D4": [1.8, 3.6, 4.7], "ωB97M(2)": [0.3, 2.5, 3.9], "CCSD(T)": [2.6, 4.2, 5.1]}, "notes_on_the_results": {"doubts": ["ωB97M-V's energy of Ni(CO)4 → Ni(CO)3 + CO is 29 kJ/mol below CCSD(T)'s 131 (both electronic), so the main value is unsure."]}}, "CH3OH": {"fastest_at_400_°C": "CH3OH → CH3 + OH", "log10 of a ceiling on the calculated channels' forward rate per second at 200, 300 and 400 °C": {"ωB97M-V": [-27.2, -20.1, -15.0], "PBE0-D3(BJ)": [-26.3, -19.3, -14.4], "r²SCAN-D4": [-24.5, -17.9, -13.2], "ωB97M(2)": [-27.5, -20.3, -15.2], "CCSD(T)": [-26.8, -19.7, -14.8]}}}}, "simulated_growth": {"about": "Simulated every 25 °C. Growth is the metal's atoms a nm² in the last cycle, and counts from 0.15. It's unlimited, as in chemical vapour deposition, if it's over 30 or if a dose of the precursor by itself still deposits over a quarter as much after 200 to 1,900 s of it, on the shared steps, which lack any traps or routes that this cycle's add. That deposit may then still be changing, by tenfold or more. What one reactant deposits otherwise is named at about that share, and etching is a net loss of the metal. Such rates assume an endless supply of gas. Self-limited growth needn't be saturated, since the cycle may clear the residues that stop a reactant by itself. A window is where growth is self-limited, the metal's share of the deposit is within 9 at.% of the film's, the precursor doesn't go on depositing with its residues, and no foreign solid is named. One is named only if it's favoured at the end of every dose (in unlimited growth, of the precursor's), among the elements and the incomplete set of compounds, nearly all binary, that were calculated. The face also has to hold over one atom a nm² of each of its foreign elements, even if only in whole ligands, so a solid may be favoured within a window too. Of several, the one that gains most for each of its atoms is named, though another may be more stable. All four functionals put every checked deposition from a halide, a carbonyl or RuO4 too far uphill, by about half of its enthalpy's mean size, so a lack of growth, or etching, may be false even where they agree.", "doubt": "With no Hubbard U, rev-vdW-DF2 forms NiO from its elements with a static energy of -1.50 eV, 40% less in size than r²SCAN+rVV10's -2.51, so it may miss an oxide. The precursor's carbon has no sink in the model's main runs, so any that stays shuts the face, and limits the growth by assumption. A lack of deposition by the precursor alone, or a window's upper end, is therefore no sign that it's stable. In the other limit, if its carbon can also become graphite with no barrier, which may be too easy, the precursor alone first goes on depositing at 75 °C in rev-vdW-DF2. Only bare C atoms and chains become graphite, so any other fragments can jam the face, and delay that by over 100 K.", "rev-vdW-DF2": {"outcomes": {"50 °C": "no growth of Ni, with solid C favoured", "75 to 650 °C": "unlimited growth, with solid C favoured"}, "°C": [100, 150, 200, 250, 300, 350, 400], "Ni in a cycle": [3.4, 130, 2200, 22000, 110000, 160000, 160000], "Ni from the precursor alone, with no sink for its carbon": [3.4, 130, 2200, 22000, 120000, 160000, 160000], "Ni from the precursor alone, if its residues can form solids, and its carbon graphite, with no barrier": [3.4, 130, 2200, 22000, 120000, 160000, 160000], "C left in broken ligands by its first dose": [0, 0, 0, 0, 0, 0, 0], "at_50_°C_where_the_cycles_give_no_growth": {"left_on_each_nm2": {"CO*": 9.5}, "most_limiting_step": "CO* → CO(g), in the dose and purge of Ni(CO)4. Its barrier on the bare face is 2.01 eV. Made ten times faster both ways, it raises the growth a few cycles later from 0.029 to 0.2, the most of 3 tried that pile up no residue. Over the last 20 of 200 more cycles the mean growth is 0.2 with that haste, and 0.029 without."}}, "r²SCAN+rVV10": {"outcomes": {"50 °C": "no growth of Ni, with solid C favoured", "75 to 650 °C": "unlimited growth, with solid C favoured"}, "°C": [100, 150, 200, 250, 300, 350, 400], "Ni in a cycle": [1.2, 44, 870, 9300, 51000, 100000, 160000], "Ni from the precursor alone, with no sink for its carbon": [1.3, 44, 870, 9500, 64000, 160000, 160000], "Ni from the precursor alone, if its residues can form solids, and its carbon graphite, with no barrier": [1.3, 44, 870, 9500, 64000, 160000, 160000], "C left in broken ligands by its first dose": [0, 0, 0, 0, 0, 0, 0], "at_50_°C_where_the_cycles_give_no_growth": {"left_on_each_nm2": {"CO*": 9.5}, "most_limiting_step": "CO* → CO(g), in the dose and purge of Ni(CO)4. Its barrier on the bare face is 2.03 eV. Made ten times faster both ways, it raises the growth a few cycles later from 0.027 to 0.17, the most of 3 tried that pile up no residue. Over the last 20 of 200 more cycles the mean growth is 0.17 with that haste, and 0.027 without."}}, "optB88-vdW": {"outcomes": {"50 °C": "no growth of Ni, with solid C favoured", "75 to 650 °C": "unlimited growth, with solid C favoured"}, "°C": [100, 150, 200, 250, 300, 350, 400], "Ni in a cycle": [10, 350, 5400, 47000, 160000, 160000, 160000], "Ni from the precursor alone, with no sink for its carbon": [10, 350, 5400, 47000, 160000, 160000, 160000], "Ni from the precursor alone, if its residues can form solids, and its carbon graphite, with no barrier": [10, 350, 5400, 47000, 160000, 160000, 160000], "C left in broken ligands by its first dose": [0, 0, 0, 0, 0, 0, 0], "at_50_°C_where_the_cycles_give_no_growth": {"left_on_each_nm2": {"CO*": 9.5}, "most_limiting_step": "CO* → CO(g), in the dose and purge of Ni(CO)4. Its barrier on the bare face is 1.93 eV. Made ten times faster both ways, it raises the growth a few cycles later from 0.11 to 0.73, the most of 4 tried that pile up no residue. Over the last 20 of 200 more cycles the mean growth is 0.73 with that haste, and 0.11 without."}}, "RPBE": {"outcomes": {"50 °C": "unlimited growth", "75 to 400 °C": "unlimited growth, with solid C favoured", "425 to 650 °C": "unlimited growth"}, "°C": [100, 150, 200, 250, 300, 350, 400], "Ni in a cycle": [740, 12000, 80000, 170000, 170000, 160000, 160000], "Ni from the precursor alone, with no sink for its carbon": [740, 12000, 80000, 170000, 170000, 160000, 160000], "Ni from the precursor alone, if its residues can form solids, and its carbon graphite, with no barrier": [740, 12000, 80000, 170000, 170000, 160000, 160000], "C left in broken ligands by its first dose": [0, 0, 0, 0, 0, 0, 0]}, "rev-vdW-DF2, if every adsorbate crowds every other": {"50 °C": "no growth of Ni", "75 °C": "unlimited growth", "100 to 650 °C": "unlimited growth, with solid C favoured"}}, "one_simulated_cycle": {"about": "Cycle 76 of rev-vdW-DF2's simulation at 75 °C, on each nm². Only the largest amounts are given.", "doses": [{"dose": "Ni(CO)4", "gases_given_off_less_taken_up": {"CO(g)": 1.5, "Ni(CO)4(g)": -0.38}, "left_after_its_purge": {"CO*": 9.5}}, {"dose": "CH3OH", "gases_given_off_less_taken_up": {}, "left_after_its_purge": {"CO*": 9.5}}]}, "simulated_window_up_to_400_°C": {"rev-vdW-DF2": "none", "r²SCAN+rVV10": "none", "optB88-vdW": "none", "RPBE": "none", "agreement": "No functional has one.", "rev-vdW-DF2, if every adsorbate crowds every other": "none"}}